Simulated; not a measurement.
{"formula": "Bi12GeO20", "space_group": "I23", "property": "point defect", "of": {"defect": "V on Ge's site"}, "method": {"name": "r²SCAN supercell at one k-point, searched from several starting structures in PBEsol, relaxed in VASP, given its energies by single points in our DFT code, corrected for its size, and set against HSE06's band edges", "program": "VASP 6.6.1 for the supercells' structures, with our DFT code for their energies, our DFT code for the band edges and the permittivity, and pydefect 0.10.1 for the correction", "known_error": "Twenty-nine levels of Ti to Cu, nearly all in tetrahedral semiconductors, were 0.2 eV from measured ones on average, but both in gaps of over 3.5 eV were 0.8 too high; formation energies were 0.5 eV off for Schottky and Frenkel pairs, nearly all in halides, and a like calculation of neutral oxygen vacancies was 0.8 eV off. All those tests but the oxygen vacancies' had VASP's energies for the supercells, and not our DFT code's. The cells weren't relaxed again in our DFT code, which would usually change the energies only slightly. A capture's relaxation and emission peak are more sensitive to that."}, "notes": ["Charges from +1 to −1 were calculated, in a supercell of 66 atoms whose images lie 10.2 Å apart. There, at one mean-value k-point, away from Γ, VASP relaxed eleven defect structures with PBEsol, and then, with r²SCAN, the best at each charge that the defect held. A relaxation stops, often at its first step in the second functional, once it is predicted to gain under 4 meV more in the first or 8 meV in the second, and that gain is counted. One that runs out of steps may have up to 50 meV left. The size correction (after Kumagai and Oba) uses a static permittivity of 37.", "Where V has a partly filled d or f shell, its levels are less sure, since r²SCAN misplaces such a shell.", "Only the nearest neighbours are listed, so longer bonds may be left out. In such a compound of Bi, HSE06's gap may be too wide as well as too narrow, and the levels' depths err with it. The edges' error also passes into the formation energies of charged states, and of those with a shallow or localised carrier.", "The remaining notes are on the crystal's structure and ground state.", "With spin–orbit coupling a gap in r²SCAN is usually too narrow, so it needn't be nearer the real one than the gap without."], "caution": "The crystal's structure or ground state is in some doubt; see the notes after the results.", "values": {"host_band_gap_eV": 3.62, "stable_charges": [1, 0], "further_charges_may_be_stable": true, "transition_levels": [{"charges": "+1/0", "above_valence_band_eV": 3.13, "below_conduction_band_eV": 0.49, "kind": "electron localised at the defect"}], "formation_energy_with_fermi_level_at_valence_band_top_eV": {"+1": -2.95, "0": 0.18}, "formation_energy_with_fermi_level_in_mid_gap_eV": -1.14, "growth_for_these_energies": {"favours_the_defect": "most", "chemical_potentials_from_elements_at_0_K_eV": {"V": -4.13, "Ge": -1.75}, "in_equilibrium_with": ["elemental Bi", "solid Bi₂₄V₂O₄₁ from the Materials Project", "solid Bi₆V₃O₁₆ from the Materials Project"]}, "unpaired_electrons": {"+1": 0, "0": 1}, "capture_of_a_carrier": {"charge_before": 0, "captures": "hole", "zero_phonon_line_eV": 3.13, "relaxation_energy_eV": 0.8, "mean_phonon_energy_meV": 75, "huang_rhys_factor": 10.7, "classical_barrier_to_nonradiative_capture_eV": 1.69, "emission_peak_if_radiative_eV": 2.33, "emission_width_at_300_K_eV": 0.61}}, "structure": {"cell": {"a": 10.191}, "sites": [["Bi", "24f", 0.0165, 0.1762, 0.6813], ["Ge", "2a", 0, 0, 0], ["O", "8c", 0.1004, 0.1004, 0.1004], ["O", "8c", 0.3049, 0.3049, 0.3049], ["O", "24f", 0.0127, 0.3663, 0.2514]], "relaxed_in": "r²SCAN", "starting_structure": "a measured one from the Crystallography Open Database"}, "ground_state": {"method": "r²SCAN", "program": "our DFT code", "energy_above_hull_meV_per_atom": 0, "magnetic_order": "none"}, "notes_on_the_results": {"notes": ["Aligned by the mean electrostatic potential, HSE06's valence-band top lies 0.51 eV below r²SCAN's, and its conduction-band bottom 0.20 eV above r²SCAN's, whose gap is 2.91 eV with the supercell's settings. These values leave out spin–orbit coupling, which narrows the ground state's gap by 0.32 eV. Unless it is said below, a deep level stays put while those edges move, so its depth changes by that edge's shift.", "The formation energies and levels are from single points in our DFT code with r²SCAN, at the same k-point, on the structures that VASP relaxed: the perfect cell's and the defect's at charges of +1 and 0, and also as the trapped electron distorts it. The elements' energies are our DFT code's too, as the chemical potentials are. The structures, the spins, the orbitals that decide which states count and the relaxation that follows a capture are VASP's. So are r²SCAN's own gap and band edges above.", "At the level (+1/0) the electron is localised on a single V (one with 4 O neighbours). Its energy is taken from the orbital that it fills, in the distorted cell with that orbital empty, since r²SCAN would spread it out, and moves with the conduction-band bottom from r²SCAN to HSE06. It isn't known whether the defect can turn negative, since no starting structure put a second electron into the first one's distortion.", "At a charge of +1, it has 4 O at 1.73 Å, where Ge had 4 O at 1.77 Å. At a charge of 0 the defect has the localised electron. 74% of its orbital is on one V. The V's 4 bonds to O, of 1.73 Å, lengthen by 0.07 Å.", "At a charge of 0 the defect can capture a hole from the valence-band top, which frees 3.13 eV. The atoms then move, by 2.5 amu^½ Å in mass-weighted distance, and give 0.80 eV to phonons, so the emission peaks at 2.33 eV. Of that relaxation, 0.28 eV is the correction for the cell's size, mostly for the ions' polarisation beyond it. The motion and its forces are only those within the cell. By the forces that set off that motion, the phonons' mean energy is 75 meV, and so the Huang–Rhys factor is 11. That makes the band 0.58 eV wide at half its height in the cold, and 0.61 eV at 300 K. The two states' parabolas cross 1.7 eV up, which is the classical barrier to capture without light. Any error in HSE06's gap passes into these energies. Stiff modes rule the phonons' mean energy, so the Huang–Rhys factor is a lower bound. This isn't the light of a transition within V's own d or f shells, which wasn't calculated. In our tests in GaN, this method's emission peaks were 0.15 to 0.9 eV too low.", "O₂ is taken as no richer than at 1000 K and 1 bar, and all else is at 0 K. With the Fermi level less than 2.95 eV above the valence-band top its energy is below zero, so it would form until it had pushed the Fermi level back.", "The remaining notes are on the crystal's structure and ground state.", "The ground state's band edges weren't searched for again with spin–orbit coupling, so its gap with that may be too wide.", "Without spin–orbit coupling, a wide gap in r²SCAN of an oxide of Bi is typically within about 10% of the measured edge of absorption."]}, "run_times": {"this_property": ["Our DFT code, r²SCAN single point, 5 runs: from 18 s (66 atoms, 1 k-point) to 74 s (66 atoms, 1 k-point, spin-polarised) on 4 vCPUs (Intel Xeon), summing to 3.5 min.", "Our DFT code, HSE06 single point with band energies (33 atoms, 3×3×3 k-mesh, bands at 2 k-points): 2.7 min on 16 vCPUs (Intel Xeon).", "Our DFT code, r²SCAN single point with band energies, 2 runs (33 atoms, 32 k-points): 27 s (bands at 4 k-points) and 1.9 min (bands at 12 k-points) on 4 vCPUs.", "Our DFT code, r²SCAN DFPT Γ-point phonons, permittivity and Born charges with their ground state (33 atoms, 3×3×3 k-mesh, further k-points of its own for the field's response): 2.0 min on 16 vCPUs (AMD EPYC).", "pydefect, finite-size charge corrections, 15 runs: 2 to 4 s each on 4 vCPUs (AMD EPYC), summing to 39 s.", "Its runs, timed or not, include those on the perfect crystal, and any on an element, but not those behind its hull of competing phases."]}}